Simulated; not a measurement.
{"formula": "Y3Sc2Mg3", "space_group": "Immm", "property": "magnetic moments under pressure", "method": {"name": "r²SCAN, from cells of slightly less and more volume with the shape and atoms relaxed, at 0 K", "program": "dft", "known_error": "In our tests of r²SCAN on three strongly magnetic metals, the net moment's fall with pressure was within 12% of the measured one in two of them, but three times too small in YFe₂, and in 29 crystals whose d ln m/d ln V was 1 or more, another meta-GGA found no magnetic order in half, and typically differed by a factor of two in the rest."}, "caution": "The crystal's structure or ground state is in some doubt; see the notes after the results.", "values": {"log_moment_slope_with_log_volume": 0.06, "hydrostatic_bulk_modulus_GPa": 46.0}, "structure": {"cell": {"a": 3.698, "b": 5.369, "c": 21.814}, "sites": [["Y", "2a", 0, 0, 0], ["Y", "4j", 0.5, 0, 0.3715], ["Sc", "4i", 0, 0, 0.2371], ["Mg", "2c", 0.5, 0.5, 0], ["Mg", "4j", 0.5, 0, 0.1233]], "relaxed_in": "r²SCAN", "starting_structure": "a calculated one from the Alexandria database"}, "ground_state": {"method": "r²SCAN", "program": "dft", "energy_above_hull_meV_per_atom": 36, "magnetic_order": "ferrimagnetic", "kind_of_order_is_decided_in_this_method": false}, "notes_on_the_results": {"notes": ["With 2% less and more volume (steps of 0.02 in ln V), and the shape and atoms relaxed, in the same magnetic order, the pressure changes by +0.95 and −0.89 GPa, which is a bulk modulus of 46.0 GPa. Each 1% of volume changes a by 0.38%, b by 0.31% and c by 0.31%.", "The integral of the spin density's size, which is 0.23 μB per atom, changes by −0.26% when squeezed and by −0.03% when stretched, so d ln m/d ln V is 0.06. The net moment changes by +0.031 and −0.030 μB per formula unit.", "The remaining notes are on the crystal's structure and ground state.", "The magnetic order is undecided, since the lowest states are too close to rank with confidence. DFT often gives a metal weak moments that the real one lacks, so this one's may not be real."]}, "run_times": {"this_property": ["r²SCAN relaxation in a fixed cell, 9 runs (16 atoms, 240 k-points, spin-polarised): from 64 s (1 step) to 2.6 min (3 steps) on 16 vCPUs (AMD EPYC), summing to 19 min."]}}